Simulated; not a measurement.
{"formula": "LiBa2Si3", "space_group": "Fddd", "property": "elastic stiffness", "method": {"name": "r²SCAN, from the stresses under strains of about 1% with the atoms relaxed, at 0 K", "program": "dft", "known_error": "In our tests of r²SCAN on semiconductors and insulators without moments, the bulk modulus was typically 6% from the measured one (167 crystals), and the shear modulus 4%, mostly too high (57). The strained cells have tetrahedra with Blöchl's correction."}, "notes": ["The constants are the independent ones, in Voigt's notation, with x along a and y in the plane of a and b.", "The first three moduli are a polycrystal's, as Hill's means of Reuss's and Voigt's bounds, and they give the sound speeds and the Debye temperature. The hydrostatic bulk modulus is a single crystal's, in the limit of zero pressure. The minimum conductivity is Cahill's estimate of what vibrations alone would carry in the same solid fully disordered, at high temperature, and isn't the crystal's.", "An elastically stable crystal can still have unstable vibrations."], "caution": "The crystal's structure or ground state is in some doubt; see the notes after the results.", "structure": {"origin_choice": 2, "cell": {"a": 8.743, "b": 15.2, "c": 19.535}, "sites": [["Li", "16f", 0.125, 0.2926, 0.125], ["Ba", "16g", 0.125, 0.125, 0.0007], ["Ba", "16g", 0.125, 0.125, 0.4997], ["Si", "16f", 0.125, 0.4677, 0.125], ["Si", "32h", 0.1112, 0.2966, 0.8788]], "relaxed_in": "r²SCAN", "starting_structure": "a calculated one from the Materials Project"}, "values": {"bulk_modulus_GPa": 42.2, "shear_modulus_GPa": 31.9, "young_modulus_GPa": 76.4, "poisson_ratio": 0.2, "elastically_stable": true, "elastic_constants_GPa": {"C11": 94.3, "C12": 20.0, "C13": 20.3, "C22": 92.3, "C23": 20.7, "C33": 73.0, "C44": 28.0, "C55": 28.7, "C66": 37.8}, "density_g_per_cm3": 3.74, "hydrostatic_bulk_modulus_GPa": 41.9, "bulk_modulus_bounds_GPa": [41.9, 42.4], "shear_modulus_bounds_GPa": [31.6, 32.1], "universal_anisotropy_index": 0.1, "bulk_over_shear_modulus": 1.32, "young_moduli_along_x_y_z_GPa": [86.3, 84.1, 65.6], "linear_compressibilities_along_x_y_z_per_TPa": [7.0, 7.14, 9.73], "longitudinal_sound_speed_km_per_s": 4.75, "transverse_sound_speed_km_per_s": 2.92, "mean_sound_speed_km_per_s": 3.22, "debye_temperature_K": 319, "minimum_lattice_thermal_conductivity_W_per_m_K": 0.65}, "ground_state": {"method": "r²SCAN", "program": "dft", "energy_above_hull_meV_per_atom": 0, "magnetic_order": "none"}, "notes_on_the_results": {"notes": ["The remaining notes are on the crystal's structure and ground state.", "Learned potentials relaxed some other structures of this formula and put them higher, and DFT didn't calculate them, so one may still be lower.", "In r²SCAN, a gap as narrow as this crystal's is often half the real one, or less."]}, "run_times": {"this_property": ["r²SCAN relaxation in a fixed cell for the elastic constants, 6 runs (24 atoms, 8×8×8 k-mesh): from 60 s to 2.5 min (both of those: 4 steps) on 16 vCPUs (AMD EPYC), summing to 9.0 min."]}}